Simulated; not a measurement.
{"formula": "La2H4Po", "space_group": "R-3m", "property": "effective masses", "method": {"name": "r²SCAN without spin–orbit coupling or phonons, as the bare bands' conductivity masses, averaged over each edge's carriers at 300 K", "program": "The DFT code and BoltzTraP2 26.3.1", "known_error": "Without spin–orbit coupling, masses in compounds of Tl, Pb, Bi, Po or At can be far off, and in our tests on two lead chalcogenides were about four times the measured ones or more."}, "notes": ["A carrier's mass is the harmonic mean over directions.", "The distance to the next band is the least at one k-point, among the states within 0.1 eV of the edge.", "Spin–orbit coupling on its heavy atoms can change the masses markedly.", "Coordinates of k are in the reciprocal axes of the conventional cell.", "The remaining notes are on the crystal's structure and ground state.", "Nearly all the compounds of Po from which the hull is built are copies of like elements' compounds, so a missing competing phase is likelier than usual.", "Without spin–orbit coupling, the gap in r²SCAN of a compound of Pb, Bi or Po can be far wider than the real one, as it is in PbTe and Bi₂Te₃.", "With spin–orbit coupling a gap in r²SCAN is usually too narrow, so it needn't be nearer the real one than the gap without."], "structure": {"cell": {"a": 4.146, "c": 24.352}, "sites": [["La", "6c", 0, 0, 0.2371], ["H", "6c", 0, 0, 0.1369], ["H", "6c", 0, 0, 0.4361], ["Po", "3a", 0, 0, 0]], "relaxed_in": "r²SCAN", "starting_structure": "a guess, made by putting other elements into another crystal's structure, with its cell estimated from like compounds, by learned potentials and a fit to DFT's volumes"}, "values": {"electron_mass_mₑ": 1.1, "electron_masses_by_direction_mₑ": {"in the ab plane": 1.2, "along c": 0.94}, "electron_density_of_states_mass_mₑ": 4.4, "effective_density_of_conduction_states_at_300_K_per_cm3": 2.3e+20, "conduction_bottom_at": "near k = (0.2, 0.2, 0)", "distance_to_the_next_conduction_band_eV": 0.73, "hole_mass_mₑ": 1.5, "hole_masses_by_direction_mₑ": {"in the ab plane": 1.2, "along c": 3.4}, "hole_density_of_states_mass_mₑ": 3.4, "effective_density_of_valence_states_at_300_K_per_cm3": 1.6e+20, "valence_top_at": "near k = (0.03, 0.01, 1.5)", "distance_to_the_next_valence_band_eV": 0.0}, "ground_state": {"method": "r²SCAN", "program": "dft", "energy_above_hull_meV_per_atom": 2, "magnetic_order": "none"}, "run_times": {"this_property": ["r²SCAN single point with band energies, 4 runs (7 atoms, 100 k-points): from 4 s (bands at 2 k-points) to 20 s (bands at 255 k-points) on 4 vCPUs (Intel Xeon), summing to 48 s.", "r²SCAN single point with band energies, 3 runs (7 atoms, 100 k-points): from 5 s (bands at 280 k-points) to 7 s (bands at 320 k-points) on 16 vCPUs (Intel Xeon), summing to 18 s.", "BoltzTraP2, band interpolation and Boltzmann transport (7 atoms, 6 bands, 731 irreducible k-points): 29 s on 4 vCPUs (Intel Xeon).", "Together these used 9.9 vCPU-minutes."]}}